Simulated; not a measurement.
{"material": "Ag(001) on B-ended AlB₂(0001) (aluminium diboride structure)", "family": "metal films on borides", "design": {"metal": "Ag(001)", "substrate": "AlB2(0001):B"}, "interface": "Ag(001) on B-ended AlB₂(0001) (aluminium diboride structure)", "metal_structure": "fcc", "model": "A clean film on a clean face, at 0 K. It is strained to a common cell with at least six of its atoms to a layer, and never to a smaller one or a multiple of that, even where the two lattices match, so it usually meets the face at many different sites. The work of adhesion is the work to part them, or twice the metal's surface energy if that is less. The contact angle follows from it by the Young–Dupré equation.", "method": "r²SCAN+rVV10 with PAW at 450 eV, in the DFT code. The learned potential PET-MAD searched for the face's reconstruction and the film's placing, and DFT relaxed the lowest that it found, with the ceramic's lower half held and the film's outer layers rigid. There is no dipole correction. Each material's crystal and surface energy, and an insulator's band edges, were calculated once beforehand, and aren't among this design's timed runs.", "check_against_measurements": {"summary": "The work of adhesion was compared with published wetting, mostly read at second hand (Samsonov 1973, Passerone 2006 and 2007, and others). Nearly all is of liquid drops, whose works were divided by 0.78, the median ratio of the liquids' measured tensions to the calculated surface energies. On 18 pairs, changes were 1.21 J/m² off, against 1.36 for predicting none. All 18 were calculated to wet fully, though 13 were measured at over 90°, perhaps on oxidised faces. Each value is then twice the metal's surface energy, whatever the substrate. With one disputed pair, Cu on TiB₂, the method is no better than predicting no change. The height is unchecked. Those pairs are all on TiB₂, ZrB₂ and HfB₂, so the other borides are unchecked, as are films of Sb, Bi and compounds.", "properties": {"work of adhesion": {"bar": "missed, with an error in a change of 1.21 J/m² where at most 0.45 was allowed, and 55% of signs right where 80% were needed", "least_change_taken_as_resolved": "1.3 J/m²"}}}, "warnings": ["This face's ending names its highest atoms, or an ionic crystal's highest cation, which needn't make up its whole outer plane."], "work_of_adhesion_J_per_m2": 2.17, "work_to_part_J_per_m2": 2.17, "work_to_part_before_sides_relax_J_per_m2": 2.22, "work_to_part_by_PET_MAD_J_per_m2": 1.7, "given_back_as_sides_relax_J_per_m2": {"film": 0.01, "ceramic": 0.04}, "contact_angle_degrees": 47, "metal_surface_energy_J_per_m2": 1.29, "ceramic_surface_energy_mean_of_both_faces_J_per_m2": 1.58, "first_layer_above_highest_ceramic_atom_angstrom": 2.13, "first_layer_to_nearest_ceramic_atom": {"Ag–B": {"least_angstrom": 2.27, "mean_angstrom": 2.35, "film_atoms": 11, "film_atoms_near_the_least": 11, "near_means_within_angstrom": 0.35}, "Ag–Al": {"least_angstrom": 3.57, "mean_angstrom": 3.79, "film_atoms": 11, "film_atoms_near_the_least": 6, "near_means_within_angstrom": 0.35}}, "in_the_top_angstrom_of_a_cell_of_the_bare_face": "2 B", "area_angstrom2": 93.1, "film_principal_strains": [0.0388, -0.0186], "angle_as_laid_between_film_shortest_in_plane_bond_and_face_shortest_repeat_degrees": 13.9, "k_mesh": [3, 3, 1], "crystals": ["AlB₂ is indexed in P6/mmm, with a = 2.994 Å, c = 3.259 Å, as DFT relaxed it. It started from the Materials Project's entry mp-944, which PET-MAD relaxed first."], "structure_relaxed_by_PET_MAD": {"cell_angstrom": [[-4.49, 7.777, 0.0], [-7.484, -7.777, 0.0], [0.0, 0.0, 27.534]], "elements": ["B", "B", "B", "B", "B", "B", "B", "B", "B", "B", "B", "B", "B", "B", "B", "B", "B", "B", "B", "B", "B", "B", "B", "B", "Al", "Al", "Al", "Al", "Al", "Al", "Al", "Al", "Al", "Al", "Al", "Al", "B", "B", "B", "B", "B", "B", "B", "B", "B", "B", "B", "B", "B", "B", "B", "B", "B", "B", "B", "B", "B", "B", "B", "B", "Al", "Al", "Al", "Al", "Al", "Al", "Al", "Al", "Al", "Al", "Al", "Al", "B", "B", "B", "B", "B", "B", "B", "B", "B", "B", "B", "B", "B", "B", "B", "B", "B", "B", "B", "B", "B", "B", "B", "B", "Al", "Al", "Al", "Al", "Al", "Al", "Al", "Al", "Al", "Al", "Al", "Al", "Ag", "Ag", "Ag", "Ag", "Ag", "Ag", "Ag", "Ag", "Ag", "Ag", "Ag", "Ag", "Ag", "Ag", "Ag", "Ag", "Ag", "Ag", "Ag", "Ag", "Ag", "Ag", "Ag", "Ag", "Ag", "Ag", "Ag", "Ag", "Ag", "Ag", "Ag", "Ag", "Ag", "Ag", "Ag", "Ag", "Ag", "Ag", "Ag", "Ag", "Ag", "Ag", "Ag", "Ag"], "positions_angstrom": [[-7.479, -0.864, 13.7], [-5.988, 1.717, 13.672], [-4.484, 4.315, 13.725], [-5.985, -3.461, 13.698], [-4.485, -0.866, 13.694], [-2.996, 1.718, 13.727], [-8.972, -3.468, 13.709], [-8.978, 1.72, 13.647], [-7.486, 4.318, 13.709], [-1.499, -0.873, 13.718], [-7.481, -6.054, 13.687], [-10.48, -0.872, 13.718], [-8.982, -1.74, 13.694], [-7.488, 0.863, 13.712], [-5.982, 3.454, 13.726], [-7.484, -4.325, 13.647], [-5.98, -1.734, 13.714], [-4.491, 0.856, 13.724], [-2.989, 3.454, 13.672], [-10.476, 0.856, 13.706], [-4.49, -4.327, 13.69], [-2.988, -1.733, 13.715], [-1.491, 0.852, 13.713], [-4.493, 6.039, 13.688], [-8.978, -0.009, 12.206], [-7.474, 2.593, 12.209], [-5.992, 5.182, 12.205], [-7.486, -2.588, 12.206], [-5.977, -0.005, 12.203], [-4.489, 2.589, 12.211], [-10.487, -2.592, 12.204], [-5.986, -5.188, 12.204], [-4.488, -2.59, 12.204], [-2.989, -0.003, 12.205], [-8.988, -5.192, 12.209], [-11.976, -0.007, 12.204], [-7.481, -0.867, 10.516], [-5.985, 1.726, 10.513], [-4.484, 4.316, 10.521], [-5.983, -3.461, 10.515], [-4.488, -0.868, 10.515], [-2.99, 1.725, 10.518], [-8.975, -3.461, 10.516], [-8.978, 1.726, 10.512], [-7.479, 4.316, 10.52], [-1.492, -0.868, 10.522], [-7.48, -6.052, 10.516], [-10.472, -0.868, 10.521], [-8.975, -1.733, 10.516], [-7.481, 0.861, 10.516], [-5.982, 3.452, 10.518], [-7.478, -4.326, 10.513], [-5.984, -1.732, 10.521], [-4.488, 0.861, 10.522], [-2.987, 3.452, 10.514], [-10.473, 0.861, 10.514], [-4.486, -4.325, 10.515], [-2.99, -1.732, 10.52], [-1.492, 0.861, 10.52], [-4.484, 6.045, 10.513], [-8.981, 0.0, 8.888], [-7.484, 2.592, 8.888], [-5.987, 5.185, 8.888], [-7.484, -2.592, 8.888], [-5.987, -0.0, 8.888], [-4.49, 2.592, 8.888], [-2.994, 5.185, 8.888], [-5.987, -5.185, 8.888], [-4.49, -2.592, 8.888], [-2.994, 0.0, 8.888], [-1.497, 2.592, 8.888], [0.0, 0.0, 8.888], [-7.482, -0.864, 7.261], [-5.985, 1.728, 7.261], [-4.488, 4.321, 7.261], [-5.985, -3.456, 7.261], [-4.488, -0.864, 7.261], [-2.992, 1.728, 7.261], [-8.979, -3.456, 7.261], [-8.979, 1.728, 7.261], [-7.482, 4.321, 7.261], [-1.495, -0.864, 7.261], [-7.482, -6.049, 7.261], [-10.476, -0.864, 7.261], [-8.979, -1.728, 7.26], [-7.482, 0.865, 7.26], [-5.985, 3.457, 7.26], [-7.482, -4.32, 7.26], [-5.985, -1.728, 7.26], [-4.488, 0.865, 7.26], [-2.992, 3.457, 7.26], [-10.475, 0.865, 7.26], [-4.488, -4.32, 7.26], [-2.992, -1.728, 7.26], [-1.495, 0.865, 7.26], [-4.488, 6.05, 7.26], [-8.97, -0.005, 5.5], [-7.474, 2.587, 5.5], [-5.977, 5.18, 5.5], [-7.474, -2.598, 5.5], [-5.977, -0.005, 5.5], [-4.48, 2.587, 5.5], [-10.467, -2.598, 5.5], [-5.977, -5.19, 5.5], [-4.48, -2.598, 5.5], [-2.983, -0.005, 5.5], [-8.97, -5.19, 5.5], [-11.964, -0.005, 5.5], [-16.291, -6.237, 15.906], [-11.645, 0.855, 15.856], [-11.123, -1.997, 15.852], [-14.024, -2.704, 15.801], [-16.882, -3.426, 15.856], [-19.731, -4.105, 15.9], [-14.502, 0.148, 15.79], [-17.404, -0.573, 15.836], [-15.762, -9.058, 15.893], [-15.083, 2.953, 15.902], [-13.458, -5.515, 15.899], [-14.592, -7.294, 17.929], [-17.476, -8.002, 17.93], [-9.446, -3.047, 17.933], [-12.309, -3.743, 17.911], [-15.157, -4.447, 17.93], [-18.011, -5.169, 17.94], [-12.849, -0.931, 17.896], [-15.687, -1.627, 17.893], [-18.539, -2.338, 17.926], [-13.378, 1.886, 17.929], [-16.226, 1.18, 17.908], [-16.308, -6.231, 19.996], [-11.681, 0.839, 19.996], [-11.137, -1.989, 19.996], [-13.995, -2.696, 19.996], [-16.852, -3.403, 19.996], [-19.71, -4.11, 19.996], [-14.539, 0.132, 19.996], [-17.396, -0.575, 19.996], [-15.764, -9.059, 19.996], [-15.083, 2.96, 19.996], [-13.45, -5.524, 19.996], [-14.607, -7.292, 22.034], [-17.464, -7.999, 22.034], [-9.436, -3.049, 22.034], [-12.294, -3.756, 22.034], [-15.151, -4.464, 22.034], [-18.009, -5.17, 22.034], [-12.838, -0.928, 22.034], [-15.695, -1.635, 22.034], [-18.553, -2.342, 22.034], [-13.382, 1.9, 22.034], [-16.24, 1.193, 22.034]]}, "structure_relaxed_by_DFT": {"cell_angstrom": [[-4.49, 7.777, 0.0], [-7.484, -7.777, 0.0], [0.0, 0.0, 27.534]], "elements": ["B", "B", "B", "B", "B", "B", "B", "B", "B", "B", "B", "B", "B", "B", "B", "B", "B", "B", "B", "B", "B", "B", "B", "B", "Al", "Al", "Al", "Al", "Al", "Al", "Al", "Al", "Al", "Al", "Al", "Al", "B", "B", "B", "B", "B", "B", "B", "B", "B", "B", "B", "B", "B", "B", "B", "B", "B", "B", "B", "B", "B", "B", "B", "B", "Al", "Al", "Al", "Al", "Al", "Al", "Al", "Al", "Al", "Al", "Al", "Al", "B", "B", "B", "B", "B", "B", "B", "B", "B", "B", "B", "B", "B", "B", "B", "B", "B", "B", "B", "B", "B", "B", "B", "B", "Al", "Al", "Al", "Al", "Al", "Al", "Al", "Al", "Al", "Al", "Al", "Al", "Ag", "Ag", "Ag", "Ag", "Ag", "Ag", "Ag", "Ag", "Ag", "Ag", "Ag", "Ag", "Ag", "Ag", "Ag", "Ag", "Ag", "Ag", "Ag", "Ag", "Ag", "Ag", "Ag", "Ag", "Ag", "Ag", "Ag", "Ag", "Ag", "Ag", "Ag", "Ag", "Ag", "Ag", "Ag", "Ag", "Ag", "Ag", "Ag", "Ag", "Ag", "Ag", "Ag", "Ag"], "positions_angstrom": [[-7.487, -0.868, 13.678], [-5.994, 1.717, 13.651], [-4.489, 4.318, 13.7], [-5.992, -3.466, 13.667], [-4.492, -0.87, 13.667], [-2.999, 1.72, 13.697], [-8.976, -3.471, 13.682], [-8.985, 1.721, 13.614], [-7.491, 4.316, 13.682], [-1.506, -0.872, 13.686], [-7.486, -6.055, 13.652], [-10.487, -0.874, 13.69], [-8.984, -1.739, 13.674], [-7.495, 0.864, 13.687], [-5.989, 3.449, 13.698], [-7.486, -4.328, 13.613], [-5.985, -1.735, 13.687], [-4.497, 0.851, 13.698], [-2.993, 3.452, 13.647], [-10.481, 0.86, 13.676], [-4.496, -4.33, 13.658], [-2.992, -1.736, 13.684], [-1.496, 0.853, 13.684], [-4.497, 6.04, 13.664], [-8.982, -0.015, 12.218], [-7.477, 2.592, 12.218], [-5.994, 5.177, 12.214], [-7.49, -2.589, 12.217], [-5.985, -0.01, 12.216], [-4.494, 2.586, 12.226], [-10.487, -2.595, 12.217], [-5.989, -5.192, 12.21], [-4.493, -2.594, 12.213], [-2.994, -0.005, 12.213], [-8.994, -5.198, 12.217], [-11.979, -0.01, 12.214], [-7.486, -0.867, 10.513], [-5.99, 1.726, 10.512], [-4.491, 4.316, 10.523], [-5.989, -3.461, 10.511], [-4.493, -0.867, 10.513], [-2.994, 1.727, 10.515], [-8.982, -3.46, 10.518], [-8.983, 1.726, 10.505], [-7.486, 4.316, 10.515], [-1.497, -0.867, 10.518], [-7.485, -6.051, 10.509], [-10.478, -0.867, 10.518], [-8.979, -1.731, 10.512], [-7.484, 0.862, 10.519], [-5.987, 3.453, 10.516], [-7.483, -4.324, 10.505], [-5.988, -1.732, 10.517], [-4.491, 0.863, 10.523], [-2.992, 3.453, 10.511], [-10.476, 0.863, 10.512], [-4.49, -4.325, 10.51], [-2.994, -1.731, 10.517], [-1.496, 0.864, 10.515], [-4.488, 6.046, 10.512], [-8.981, 0.0, 8.888], [-7.484, 2.592, 8.888], [-5.987, 5.185, 8.888], [-7.484, -2.592, 8.888], [-5.987, 0.0, 8.888], [-4.49, 2.592, 8.888], [-2.994, 5.185, 8.888], [-5.987, -5.185, 8.888], [-4.49, -2.592, 8.888], [-2.994, 0.0, 8.888], [-1.497, 2.592, 8.888], [0.0, 0.0, 8.888], [-7.482, -0.864, 7.261], [-5.985, 1.728, 7.261], [-4.488, 4.321, 7.261], [-5.985, -3.456, 7.261], [-4.488, -0.864, 7.261], [-2.992, 1.728, 7.261], [-8.979, -3.456, 7.261], [-8.979, 1.728, 7.261], [-7.482, 4.321, 7.261], [-1.495, -0.864, 7.261], [-7.482, -6.049, 7.261], [-10.476, -0.864, 7.261], [-8.979, -1.728, 7.26], [-7.482, 0.865, 7.26], [-5.985, 3.457, 7.26], [-7.482, -4.32, 7.26], [-5.985, -1.728, 7.26], [-4.488, 0.865, 7.26], [-2.992, 3.457, 7.26], [-10.475, 0.865, 7.26], [-4.488, -4.32, 7.26], [-2.992, -1.728, 7.26], [-1.495, 0.865, 7.26], [-4.488, 6.05, 7.26], [-8.97, -0.005, 5.5], [-7.474, 2.587, 5.5], [-5.977, 5.18, 5.5], [-7.474, -2.598, 5.5], [-5.977, -0.005, 5.5], [-4.48, 2.587, 5.5], [-10.467, -2.598, 5.5], [-5.977, -5.19, 5.5], [-4.48, -2.598, 5.5], [-2.983, -0.005, 5.5], [-8.97, -5.19, 5.5], [-11.964, -0.005, 5.5], [-16.31, -6.236, 15.869], [-11.681, 0.825, 15.811], [-11.091, -2.012, 15.813], [-13.969, -2.692, 15.762], [-16.852, -3.394, 15.809], [-19.721, -4.106, 15.861], [-14.56, 0.125, 15.754], [-17.435, -0.553, 15.799], [-15.762, -9.058, 15.876], [-15.085, 2.939, 15.88], [-13.466, -5.506, 15.882], [-14.604, -7.293, 17.869], [-17.485, -8.0, 17.862], [-9.438, -3.053, 17.872], [-12.305, -3.744, 17.856], [-15.164, -4.445, 17.86], [-18.013, -5.17, 17.858], [-12.851, -0.932, 17.826], [-15.686, -1.632, 17.824], [-18.532, -2.343, 17.859], [-13.375, 1.88, 17.857], [-16.231, 1.175, 17.853], [-16.308, -6.231, 19.882], [-11.682, 0.839, 19.882], [-11.137, -1.989, 19.882], [-13.995, -2.696, 19.882], [-16.852, -3.403, 19.882], [-19.71, -4.11, 19.882], [-14.539, 0.132, 19.882], [-17.396, -0.575, 19.882], [-15.764, -9.059, 19.882], [-15.083, 2.96, 19.882], [-13.45, -5.524, 19.882], [-14.607, -7.292, 21.92], [-17.464, -7.999, 21.92], [-9.436, -3.049, 21.92], [-12.294, -3.756, 21.92], [-15.151, -4.463, 21.92], [-18.009, -5.17, 21.92], [-12.838, -0.928, 21.92], [-15.696, -1.635, 21.92], [-18.553, -2.342, 21.92], [-13.382, 1.9, 21.92], [-16.24, 1.193, 21.92]]}, "run_times": ["search of a film's placings with PET-MAD (152 atoms): 52 s on 16 vCPUs (AMD EPYC).", "r²SCAN+rVV10 relaxation of a slab, 5 runs (44 to 152 atoms): 60 to 252 s each on 16 vCPUs (AMD EPYC)."]}